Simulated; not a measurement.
{"formula": "MgTaMoO6", "space_group": "P4_2nm", "property": "magnetic ground state among collinear orders", "method": {"name": "r²SCAN+U (U = 2.7 eV on Mo)", "program": "dft", "known_error": "On oxides and halides with a U in our tests, it told rightly whether a magnet has a net moment or is an antiferromagnet in 158 of 184, missed measured ordered moments by 0.3 μB on average, and gave an order to 10 of 11 that really have none. Its competing phases and elements may have used one too. Put on one zero, their energies agreed within 0.13 meV per atom in nine of ten, but about one magnetic run in fifty ended in another state."}, "notes": ["The moments are spins alone, and a site's is that within a sphere whose radius is about 0.4 of its atom's shortest bond. That holds only a third to three quarters of a 4d or 5d ion's spin.", "A label such as O3 counts that element's sites, in the structure's order.", "The values with spin–orbit coupling rest on a further run, with no atom moved and the spins started along c. All the others leave it out.", "The gap in r²SCAN+U may be too narrow, but a U on Mo or W can also open a gap in a crystal that is really a metal.", "A U can give moments to a compound with one d electron that really has none, as it does the metal SrVO₃, and VO₂, whose ions really pair."], "caution": "Some of these results are doubtful; see the notes after them.", "structure": {"cell": {"a": 4.656, "c": 9.31}, "sites": [["Mg", "2a", 0, 0, 0], ["Ta", "2a", 0, 0, 0.3402], ["Mo", "2a", 0, 0, 0.6684], ["O", "4c", 0.1922, 0.1922, 0.4992], ["O", "4c", 0.2029, 0.2029, 0.8272], ["O", "4c", 0.2103, 0.2103, 0.1762]], "relaxed_in": "r²SCAN+U (U = 2.7 eV on Mo)", "starting_structure": "a calculated one from the Alexandria database"}, "values": {"magnetic_order": "ferromagnetic", "kind_of_order_is_decided_in_this_method": false, "net_moment_μB_per_formula_unit": 1.0, "magnetisation_T": 0.12, "site_moments_μB": {"Mo": 0.56, "O3": -0.03}, "with_spin_orbit": {"sizes_of_spin_moments_μB": {"Mo": 0.55}, "net_spin_moment_μB_per_formula_unit": 1.0}, "without_it_on_the_same_k_points": {"sizes_of_spin_moments_μB": {"Mo": 0.56}, "net_spin_moment_μB_per_formula_unit": 1.0}, "list_of_orders": [{"order": "parallel spins", "energy_meV_per_magnetic_atom": 0}, {"order": "spins opposed in none of the Mo–Mo pairs at 4.66 Å and half at 5.70 Å", "energy_meV_per_magnetic_atom": 0.1}, {"order": "spins opposed in all of the Mo–Mo pairs at 4.66 Å and half at 5.70 Å", "energy_meV_per_magnetic_atom": 0.2}, {"order": "spins opposed in none of the Mo–Mo pairs at 4.66 Å and all at 5.70 Å", "energy_meV_per_magnetic_atom": 0.3}]}, "ground_state": {"method": "r²SCAN+U", "program": "dft", "energy_above_hull_meV_per_atom": 43}, "notes_on_the_results": {"notes": ["By their coarse meshes of k-points, the list's energies can be several meV off.", "The lowest orders that were compared lie within 1 meV per magnetic atom of each other, so in this method the crystal would order only below about 10 K, if at all, unless other pairs of spins couple more strongly.", "The magnetic order is undecided, since the lowest states are too close to rank with confidence. One of them has opposed spins and no net moment, and the values are for another.", "This is the lowest state found from eight collinear starts. The list's distances and energies, per Mo, are from rougher runs with fewer k-points, on the structure relaxed from parallel spins. With the full k-points, and relaxed only where that promised a gain, the best other state of short period lies 0.2 meV per Mo higher. An order that turns over less often, as with two layers up and two down, lies closer to parallel spins, at +0.1 meV per Mo with the full k-points, but isn't counted as the best other state. At least one more order whose period is longer than the shortest in its direction lies closer too, and isn't counted either. The gap depends on the order: in r²SCAN+U and on the same k-points, another state, with opposed spins and no net moment, has a gap that is 0.17 eV wider. In the rougher runs, an opposed order at +0.3 meV per Mo has a gap in r²SCAN+U that is 0.24 eV wider than parallel spins'. The list leaves out further states, from +0.8 up.", "The electrons with a U may settle in several states, and this is the lowest that a search found in this cell."]}}